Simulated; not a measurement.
{"formula": "MnV2O4", "space_group": "I4_1/a", "property": "band gap", "method": {"name": "HSE06, without phonons or spin–orbit coupling", "program": "dft", "known_error": "In our tests on 44 magnetic insulators of 3d metals, HSE06 missed the measured gap, mostly an edge of absorption, by 0.7 eV on average, and was usually too wide."}, "notes": ["The least direct gap is taken within one spin.", "Excitations within a partly filled d shell can absorb light far below this gap.", "Coordinates of k are in the reciprocal axes of the conventional cell.", "The remaining notes are on the crystal's structure and ground state.", "r²SCAN+U can choose the wrong magnetic order, or give one to a crystal that really has none.", "With a U, an order of the d orbitals can distort a crystal far more than it really does."], "structure": {"origin_choice": 2, "cell": {"a": 6.107, "c": 8.327}, "sites": [["Mn", "4a", 0, 0.25, 0.125], ["V", "8d", 0, 0, 0.5], ["O", "16f", 0.0083, 0.0287, 0.7401]], "relaxed_in": "r²SCAN+U (U = 1.7 eV on Mn and 1 eV on V)", "starting_structure": "a measured one from the Crystallography Open Database"}, "values": {"band_gap_eV": 2.79, "gap_type": "indirect", "valence_top_at": "zone-boundary point k = (0, 0, 1)", "conduction_bottom_at": "Γ", "least_direct_gap_eV": 2.86, "least_direct_gap_at": "Γ", "sizes_of_the_largest_moments_within_atomic_spheres_μB": {"Mn": 4.04, "V": 1.52}}, "measured": ["Measured on MnV2O4 (Fd-3m): ordered moment 4.2 μB (for Mn, roughly, at 5 K, by neutron diffraction, on a powder).", "Measured: ordered moment 0.95 μB (tetragonal distorted spinel, single crystal, for V, single-crystal neutron diffraction)."], "ground_state": {"method": "r²SCAN+U", "program": "dft", "energy_above_hull_meV_per_atom": 0, "band_gap_eV": 1.36, "magnetic_order": "ferrimagnetic"}, "notes_on_the_results": {"notes": ["Both edges belong to the minority spin.", "HSE06 was started in more than one way, since it can stay in whichever state of an open shell it begins with.", "The run that is given began from a filling of the orbitals that a search in PBEsol+U had found, with a U on the d or f orbitals in its semilocal first stage alone.", "It ends 405 meV per atom below the state that HSE06 reaches from r²SCAN+U's moments alone, on the same structure.", "The remaining notes are on the crystal's structure and ground state.", "The crystal's relaxation began in space group Fd-3m with 14 atoms in the primitive cell, and didn't keep that symmetry."]}, "run_times": {"this_property": ["HSE06 single point with band energies, 2 runs (14 atoms, 4×4×4 k-mesh, bands at 2 k-points, spin-polarised): 1.9 to 3.3 min each on 16 vCPUs.", "PBEsol+U single point (14 atoms, 16 k-points, spin-polarised): 14 s on 4 vCPUs (Intel Xeon).", "PBEsol+U single point (14 atoms, 16 k-points, spin-polarised): 5 s on 16 vCPUs (Intel Xeon).", "PBEsol+U search for the lowest filling of the orbitals (14 atoms, 16 k-points, spin-polarised, light settings): 2.2 min on 4 vCPUs (Intel Xeon).", "Together these used 95 vCPU-minutes."]}}